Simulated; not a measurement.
{"formula": "Ga2Te3", "space_group": "Cc", "property": "Raman spectrum", "method": {"name": "harmonic modes at Γ, from force constants by displacements in r²SCAN+rVV10, and Born charges and Raman tensors by perturbation theory in r²SCAN, with Placzek's formula for a powder's areas at 532 nm and 300 K, off resonance", "program": "The DFT code, with our own scripts for the modes, their symmetries and their areas", "known_error": "In our tests on 40 insulators, half of 110 measured Raman lines were met within 1.4%, and nine in ten within 7%; the line of largest area was the one that is measured strongest in 8 of 10 crystals (whose spectra we took from memory), and no efficiency was set against a measured one."}, "notes": ["Strongest means of largest area. Widths aren't calculated, and a narrow line may stand taller.", "Only a few kinds of bond are examined in naming a mode's motion, so it may also stretch others.", "Stability away from Γ wasn't calculated.", "The values leave out spin–orbit coupling.", "The remaining notes are on the crystal's structure and ground state.", "Without spin–orbit coupling, a narrow gap in r²SCAN+rVV10 of a compound of Sb, Te, Hg or Tl can be too wide as well as too narrow.", "With spin–orbit coupling a gap in r²SCAN+rVV10 is usually too narrow, so it needn't be nearer the real one than the gap without."], "caution": "Some of these results are doubtful; see the notes after them.", "structure": {"cell": {"a": 7.231, "b": 12.634, "c": 7.21, "beta": 108.83}, "sites": [["Ga", "4a", 0, 0.0866, 0], ["Ga", "4a", 0.0283, 0.2497, 0.5032], ["Te", "4a", 0.1275, 0.4176, 0.3581], ["Te", "4a", 0.1384, 0.2637, 0.8915], ["Te", "4a", 0.1697, 0.0772, 0.3873]], "relaxed_in": "r²SCAN+rVV10", "starting_structure": "a calculated one from the Materials Project"}, "values": {"lines_allowed_by_symmetry": 27, "strongest_line_cm-1": 113, "strongest_line_percent_of_area": 46, "strongest_line_efficiency_1e-9_per_cm_per_sr": 19000, "total_efficiency_1e-9_per_cm_per_sr": 41000, "lines": [{"frequency_cm-1": 40, "symmetry": "A″", "area_percent_of_strongest": null, "kinetic_energy_and_motion": "Te 73%, Ga 27%"}, {"frequency_cm-1": 41, "symmetry": "A′", "area_percent_of_strongest": null, "kinetic_energy_and_motion": "Te 76%, Ga 24%"}, {"frequency_cm-1": 48, "symmetry": "A″", "area_percent_of_strongest": null, "kinetic_energy_and_motion": "Te 88%"}, {"frequency_cm-1": 61, "symmetry": "A′", "area_percent_of_strongest": 15, "kinetic_energy_and_motion": "Te 75%, Ga 25%"}, {"frequency_cm-1": 64, "symmetry": "A′", "area_percent_of_strongest": 5, "kinetic_energy_and_motion": "Te 74%, Ga 26%"}, {"frequency_cm-1": 68, "symmetry": "A″", "area_percent_of_strongest": 10, "kinetic_energy_and_motion": "Te 73%, Ga 27%"}, {"frequency_cm-1": 78, "symmetry": "A′", "area_percent_of_strongest": 28, "kinetic_energy_and_motion": "Te 72%, Ga 28%"}, {"frequency_cm-1": 79, "symmetry": "A″", "area_percent_of_strongest": 5, "kinetic_energy_and_motion": "Te 80%, Ga 20%"}, {"frequency_cm-1": 87, "symmetry": "A″", "area_percent_of_strongest": 2, "kinetic_energy_and_motion": "Te 62%, Ga 38%"}, {"frequency_cm-1": 89, "symmetry": "A′", "area_percent_of_strongest": 13, "kinetic_energy_and_motion": "Te 67%, Ga 33%"}, {"frequency_cm-1": 95, "symmetry": "A″", "area_percent_of_strongest": 3, "kinetic_energy_and_motion": "Te 78%, Ga 22%"}, {"frequency_cm-1": 113, "symmetry": "A′", "area_percent_of_strongest": 100, "kinetic_energy_and_motion": "Te 93%"}, {"frequency_cm-1": 134, "symmetry": "A″", "area_percent_of_strongest": 1, "kinetic_energy_and_motion": "Te 97%"}, {"frequency_cm-1": 136, "symmetry": "A′", "area_percent_of_strongest": 4, "kinetic_energy_and_motion": "Te 98%"}, {"frequency_cm-1": 138, "symmetry": "A″", "area_percent_of_strongest": 1, "kinetic_energy_and_motion": "Te 97%"}, {"frequency_cm-1": 176, "symmetry": "A′", "area_percent_of_strongest": 1, "kinetic_energy_and_motion": "Ga 59%, Te 41%; stretches Ga–Te"}, {"frequency_cm-1": 178, "symmetry": "A″", "area_percent_of_strongest": "<1", "kinetic_energy_and_motion": "Ga 62%, Te 38%; stretches Ga–Te"}, {"frequency_cm-1": 180, "symmetry": "A′", "area_percent_of_strongest": 2, "kinetic_energy_and_motion": "Ga 61%, Te 39%; stretches Ga–Te"}, {"frequency_cm-1": 186, "symmetry": "A′", "area_percent_of_strongest": 2, "kinetic_energy_and_motion": "Ga 64%, Te 36%; stretches Ga–Te"}, {"frequency_cm-1": 186, "symmetry": "A″", "area_percent_of_strongest": 2, "kinetic_energy_and_motion": "Ga 68%, Te 32%; stretches Ga–Te"}, {"frequency_cm-1": 191, "symmetry": "A″", "area_percent_of_strongest": "<1", "kinetic_energy_and_motion": "Ga 74%, Te 26%; stretches Ga–Te"}, {"frequency_cm-1": 197, "symmetry": "A″", "area_percent_of_strongest": "<1", "kinetic_energy_and_motion": "Ga 78%, Te 22%; stretches Ga–Te"}, {"frequency_cm-1": 202, "symmetry": "A′", "area_percent_of_strongest": 2, "kinetic_energy_and_motion": "Ga 72%, Te 28%; stretches Ga–Te"}, {"frequency_cm-1": 217, "symmetry": "A″", "area_percent_of_strongest": "<1", "kinetic_energy_and_motion": "Ga 68%, Te 32%; stretches Ga–Te"}, {"frequency_cm-1": 220, "symmetry": "A′", "area_percent_of_strongest": 3, "kinetic_energy_and_motion": "Ga 70%, Te 30%; stretches Ga–Te"}, {"frequency_cm-1": 231, "symmetry": "A″", "area_percent_of_strongest": 2, "kinetic_energy_and_motion": "Ga 73%, Te 27%; stretches Ga–Te"}, {"frequency_cm-1": 235, "symmetry": "A′", "area_percent_of_strongest": 15, "kinetic_energy_and_motion": "Ga 76%, Te 24%; stretches Ga–Te"}], "optical_modes_by_where_symmetry_allows_them": {"Raman and infrared": "13A′ + 14A″"}, "mean_electronic_permittivity": 9.94}, "ground_state": {"method": "r²SCAN+rVV10", "program": "dft", "energy_above_hull_meV_per_atom": 0, "magnetic_order": "none"}, "notes_on_the_results": {"notes": ["Its lines under 50 cm⁻¹ aren't counted among the strongest, in the shares or in the efficiencies. They lie close to the laser's own line, and their areas go nearly as the inverse square of an unsure frequency. As calculated, and in percent of the strongest line above 50 cm⁻¹, those areas are 3 at 40, 19 at 41 and 4 at 48 cm⁻¹.", "In the vibration at 113 cm⁻¹, with the largest move of an atom taken as 0.1 Å, the first-order changes of length include +0.02 to +0.06 Å for Ga–Te (2.55 to 2.68 Å long, and changing most at 2.67).", "For the three strongest lines above 50 cm⁻¹, the sites with at least 15% of the kinetic energy are: Te3 (41%) and Te1 (38%) in the A′ line at 113 cm⁻¹; Te2 (46%), Ga1 (18%) and Te1 (17%) in the A′ line at 78 cm⁻¹; Ga1 (56%), Ga2 (20%) and Te1 (19%) in the A′ line at 235 cm⁻¹. An element's sites are numbered in the structure's order.", "With a least direct gap of only 1.10 eV in r²SCAN+rVV10, the Raman strengths are rough, and in our test a gap of 1.2 eV gave ZnO the wrong strongest line. They grow fast as a gap narrows, so any error in the gap shows in them, and a laser of 2.33 eV that is near the real gap, or above it, gives other strengths, by resonance.", "Polar modes are given at their transverse frequencies, with only the Raman area that is scattered within about 15 cm⁻¹ of those. Their longitudinal and oblique waves scatter at other frequencies, up to 242 cm⁻¹, and are left out of the lines, the total and the shares."]}, "run_times": {"this_property": ["r²SCAN+rVV10 finite-difference Γ-point phonons with their ground state (10 atoms, 80 k-points): 2.4 min on 16 vCPUs (AMD EPYC).", "r²SCAN DFPT permittivity and Born charges with their ground state (10 atoms, 80 k-points, 6×6×6 k-mesh for the density and further k-points of its own for the field's response): 3.3 min on 16 vCPUs (AMD EPYC).", "r²SCAN DFPT Raman tensors and χ⁽²⁾ with their ground state (10 atoms, 4×4×4 k-mesh, 8×8×8 k-mesh for the density and further k-points of its own for the field's response): 23 min on 16 vCPUs (AMD EPYC).", "Together these used 7.6 vCPU-hours."]}}